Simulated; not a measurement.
{"formula": "MgZr3", "space_group": "P4/mmm", "property": "plasma frequency and Fermi velocity", "method": {"name": "r²SCAN", "program": "The DFT code and BoltzTraP2 26.3.1", "known_error": "In our tests on 28 metals, its plasma frequencies missed the measured ones by 13% in the median and were mostly too high, most of all in the magnets Fe and FeSn, at 1.7 and 2.6 times the measured."}, "notes": ["BoltzTraP2 interpolated the bands from 528 irreducible k-points. The sums over the Fermi surface are at 300 K, without spin–orbit coupling. The plasma frequency is Drude's, unscreened. All electrons are taken to have one mean free path λ, which isn't calculated. Correlations that make electrons heavier are left out."], "structure": {"cell": {"a": 3.163, "c": 9.267}, "sites": [["Mg", "1a", 0, 0, 0], ["Zr", "1b", 0, 0, 0.5], ["Zr", "2h", 0.5, 0.5, 0.2573]], "relaxed_in": "r²SCAN", "starting_structure": "a calculated one from the Alexandria database"}, "values": {"plasma_frequency_eV": 4.15, "rms_fermi_velocity_1e5_m_per_s": 3.95, "resistivity_times_mean_free_path_1e-16_ohm_m2": 12.0, "lowest_plasma_frequency_eV": 3.42, "highest_plasma_frequency_eV": 4.47, "resistivity_times_mean_free_path_along_best_axis_1e-16_ohm_m2": 10.3, "resistivity_times_mean_free_path_along_worst_axis_1e-16_ohm_m2": 18.2}, "ground_state": {"method": "r²SCAN", "program": "dft", "energy_above_hull_meV_per_atom": 35, "magnetic_order": "none"}, "notes_on_the_results": {"notes": ["The plasma frequency is 4.47 eV in the ab plane and 3.42 along c, with a root mean square of 4.15. On their own k-mesh, these sums have 0.98 states per eV and atom at the Fermi level.", "The resistivity times λ is 10.3 × 10⁻¹⁶ Ω m² in the ab plane and 18.2 along c, with a harmonic mean of 12.0."]}, "run_times": {"this_property": ["r²SCAN single point with band energies, 5 runs (4 atoms, 486 k-points): from 5 s (bands at 90 k-points) to 14 s (bands at 320 k-points) on 4 vCPUs (AMD EPYC), summing to 55 s.", "BoltzTraP2, band interpolation and Boltzmann transport, 3 runs (4 atoms, 4 bands): from 3 s (90 irreducible k-points) to 5 s (528 irreducible k-points) on 4 vCPUs (AMD EPYC), summing to 12 s.", "Together these used 4.5 vCPU-minutes."]}}